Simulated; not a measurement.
{"formula": "RaSeCl", "space_group": "Immm", "property": "relaxed structure and formation energy", "method": {"name": "r²SCAN+rVV10", "program": "dft", "known_error": "On compounds with a large volume per atom in our tests, it missed measured formation enthalpies by 0.06 eV per atom and volumes by 1.7% on average."}, "notes": ["A learned potential took the relaxation's first steps, and DFT finished it. No distortion of lower symmetry was looked for, except any that an order of spins or orbitals brings, so the crystal may be unstable against one.", "The values with spin–orbit coupling rest on a further run, with no atom moved. All the others leave it out.", "The hull is built from a list of measured and predicted phases of these elements, in the same method. Most of those were relaxed by a learned potential and then loosely by DFT, which in a few left the potential's cell as it was.", "The formation energy is relative to bcc Ra, trigonal Se and Cl₂ molecules.", "Our list of phases has no other structure of this formula, so none was compared.", "Nearly all the compounds of Ra from which the hull is built are copies of like elements' compounds, so a missing competing phase is likelier than usual.", "Radium has no stable isotope, so this crystal is radioactive.", "The gap in r²SCAN+rVV10 is typically 20 to 30% too narrow, by our tests."], "structure": {"cell": {"a": 4.745, "b": 5.83, "c": 15.653}, "sites": [["Ra", "4i", 0, 0, 0.3615], ["Se", "4g", 0, 0.2926, 0], ["Cl", "4j", 0.5, 0, 0.2233]], "relaxed_in": "r²SCAN+rVV10", "before_relaxation": {"source": "a guess, made by putting other elements into another crystal's structure, with its cell estimated from like compounds, by learned potentials and a fit to DFT's volumes", "space_group": "Immm", "cell": {"a": 4.815, "b": 5.749, "c": 15.982}, "sites": [["Ra", "4i", 0, 0, 0.367], ["Se", "4g", 0, 0.2893, 0], ["Cl", "4j", 0.5, 0, 0.2259]]}}, "values": {"formation_energy_eV_per_atom": -2.227, "energy_above_hull_meV_per_atom": 39, "cohesive_energy_eV_per_atom": 4.12, "band_gap_eV": 1.49, "gap_is_direct": false, "least_direct_gap_eV": 1.95, "density_g_per_cm3": 5.22, "volume_Å3_per_atom": 36.08, "magnetic_order": "none", "formation_energy_with_spin_orbit_eV_per_atom": -2.224, "band_gap_with_spin_orbit_eV": 1.39, "least_direct_gap_with_spin_orbit_eV": 1.88, "dimensions_of_bonding": 3, "is_polar": false, "nearest_neighbours_Å": {"Se–Se": 2.42, "Ra–Cl": 3.2}, "neighbours": {"Ra": "4 Cl (2 at 3.20 and 2 at 3.21 Å) and 4 Se at 3.43 Å", "Se": "1 Se at 2.42 Å and 4 Ra at 3.43 Å", "Cl": "4 Ra (2 at 3.20 and 2 at 3.21 Å)"}, "lowest_mixture_of_other_formulas": [{"formula": "RaCl2", "space_group": "Pnma", "share_of_atoms": 0.5, "formation_energy_eV_per_atom": -2.971, "structure_is_by_analogy": true}, {"formula": "RaSe3", "space_group": "P-42_1m", "share_of_atoms": 0.333, "formation_energy_eV_per_atom": -1.217, "structure_is_by_analogy": true}, {"formula": "RaSe", "space_group": "Fm-3m", "share_of_atoms": 0.167, "formation_energy_eV_per_atom": -2.251, "structure_is_by_analogy": true}], "energy_above_that_mixture_meV_per_atom": 39}, "notes_on_the_results": {"notes": ["Through its 4 Se and 4 Cl, Ra shares faces with 3 Ra, edges with 6 Ra, and corners with 2 Ra.", "The relaxed crystal is itself among the listed phases, one built by analogy with a form of BaSeCl.", "No moments survive from a start with parallel spins.", "The band gap is indirect, from the zone-boundary point k = (0, 0, 1) to a point near k = (0, 0.5, 0). The least direct gap lies at a point near k = (0, 0.5, 0). Here k is in the reciprocal axes of the conventional cell."]}, "run_times": {"relaxation_and_ground_state": ["The learned potential PET-MAD, first guess at the structure, which DFT may not use (6 atoms): 17 s on 4 vCPUs (AMD EPYC).", "r²SCAN+rVV10 single point, 2 runs (6 atoms): 14 s (36 k-points) and 56 s (48 k-points, spin-polarised) on 4 vCPUs (Intel Xeon).", "r²SCAN+rVV10 relaxation (6 atoms, 48 k-points, 11 steps): 2.6 min on 4 vCPUs (Intel Xeon).", "r²SCAN+rVV10 relaxation (6 atoms, 200 k-points, 6 steps): 38 s on 16 vCPUs (Intel Xeon).", "r²SCAN+rVV10 single point with band energies, 3 runs (6 atoms, 48 k-points): from 15 s (bands at 15 k-points) to 34 s (bands at 63 k-points) on 4 vCPUs (Intel Xeon), summing to 75 s.", "r²SCAN+rVV10+SOC single point with band energies (6 atoms, 36 k-points, bands at 10 k-points): 57 s on 4 vCPUs (Intel Xeon).", "Together these used 35 vCPU-minutes."]}}